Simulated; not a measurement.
{"formula": "Zr3Si", "space_group": "P4_2/n", "property": "phonon spectrum", "method": {"name": "harmonic phonons by finite displacements in r²SCAN", "program": "The DFT code for the forces and phonopy 4.13 for the interpolation, with our own scripts for the force constants and sums", "known_error": "In our tests on crystals that r²SCAN makes metals without moments, the entropy at 298 K was typically 2% from the measured one and at worst 13% too low (13 crystals), the highest optical frequency at Γ, without any longitudinal shift, typically 4% and at worst 14% (14), and the zone's boundary wasn't tested."}, "notes": ["The force constants are from frozen waves at 6 distinct wavevectors, on a superlattice that is at least 10 Å across.", "The electrons are smeared by 0.15 eV, which weakens any anomaly that comes from the Fermi surface.", "The sums over the modes are given whether or not the crystal survives to each temperature, and leave out anharmonicity, thermal expansion and the electrons' part.", "The k-points can move a metal's low modes far: in our tests a denser mesh raised one by half in one metal, and made a large imaginary one real in another.", "An instability that the Fermi surface causes between the calculated wavevectors could be missed, as could a weak one to a uniform strain.", "The Debye temperature is that of a Debye spectrum with the same mean frequency, and can lie far from the usual one, which rests on the sound waves.", "The dispersion's lines are in the reciprocal axes of the conventional cell, and run from Γ up to the wave that doubles the primitive cell. A point with * is interpolated, which is least sure for the lowest branches, and can make a real mode imaginary. Only the lowest and the highest modes are listed, and … stands for the rest."], "structure": {"origin_choice": 2, "cell": {"a": 11.025, "c": 5.444}, "sites": [["Zr", "8g", 0.0338, 0.5707, 0.2403], ["Zr", "8g", 0.1121, 0.2223, 0.0275], ["Zr", "8g", 0.1417, 0.6678, 0.7178], ["Si", "8g", 0.0448, 0.2077, 0.5374]], "relaxed_in": "r²SCAN", "starting_structure": "a calculated one from the Materials Project"}, "values": {"has_imaginary_modes": false, "highest_frequency_cm-1": 338, "optical_frequencies_at_gamma_cm-1": [69, 71, 71, 87, 91, 91, 91, 94, 96, 96, 96, 100, 105, 110, 110, 116, 116, 116, 116, 119, 122, 122, 126, 126, 128, 130, 130, 135, 138, 139, 139, 140, 142, 145, 145, 146, 146, 147, 148, 148, 150, 150, 151, 151, 154, 160, 161, 162, 164, 166, 166, 168, 168, 168, 172, 174, 174, 175, 175, 177, 178, 182, 184, 184, 188, 189, 189, 192, 193, 299, 299, 299, 299, 303, 303, 303, 305, 317, 317, 319, 319, 321, 321, 321, 323, 330, 331, 333, 333, 334, 336, 336, 337], "frequencies_at_zone_boundary_cm-1": {"X": [43, 43, 49, 49, 76, 76, 82, 82, 88, 88, 92, 92, 95, 95, 101, 101, 108, 108, 109, 109, 116, 116, 122, 122, 125, 125, 127, 127, 130, 130, 136, 136, 139, 139, 141, 141, 144, 144, 146, 146, 150, 150, 153, 153, 156, 156, 156, 156, 160, 160, 163, 163, 163, 163, 168, 168, 168, 168, 174, 174, 176, 176, 177, 177, 182, 182, 184, 184, 189, 189, 195, 195, 298, 298, 301, 301, 302, 302, 305, 305, 317, 317, 319, 319, 320, 320, 322, 322, 331, 331, 332, 332, 335, 335, 336, 336], "M": [52, 52, 61, 61, 66, 66, 66, 66, 91, 91, 92, 92, 105, 105, 106, 106, 108, 108, 113, 113, 117, 117, 121, 121, 123, 123, 127, 127, 133, 133, 134, 134, 136, 136, 141, 141, 144, 144, 146, 146, 146, 146, 151, 151, 156, 156, 158, 158, 159, 159, 163, 163, 164, 164, 165, 165, 168, 168, 172, 172, 173, 173, 178, 178, 184, 184, 188, 188, 191, 191, 195, 195, 298, 298, 300, 300, 303, 303, 304, 304, 318, 318, 318, 318, 320, 320, 323, 323, 332, 332, 332, 332, 335, 335, 336, 336], "Z": [80, 80, 90, 90, 91, 91, 92, 92, 103, 103, 106, 106, 108, 108, 113, 113, 116, 116, 118, 118, 123, 123, 126, 126, 127, 127, 129, 129, 130, 130, 131, 131, 135, 135, 139, 139, 142, 142, 150, 150, 151, 151, 153, 153, 154, 154, 159, 159, 162, 162, 165, 165, 166, 166, 171, 171, 173, 173, 177, 177, 180, 180, 182, 182, 185, 185, 189, 189, 191, 191, 195, 195, 297, 297, 299, 299, 300, 300, 301, 301, 314, 314, 315, 315, 317, 317, 317, 317, 328, 328, 328, 328, 334, 334, 335, 335], "R": [80, 80, 85, 85, 91, 91, 98, 98, 104, 104, 108, 108, 110, 110, 111, 111, 113, 113, 116, 116, 118, 118, 123, 123, 127, 127, 127, 127, 129, 129, 136, 136, 139, 139, 144, 144, 146, 146, 148, 148, 152, 152, 154, 154, 156, 156, 157, 157, 161, 161, 166, 166, 167, 167, 170, 170, 170, 170, 176, 176, 178, 178, 181, 181, 184, 184, 188, 188, 192, 192, 195, 195, 297, 297, 299, 299, 300, 300, 301, 301, 314, 314, 315, 315, 316, 316, 317, 317, 328, 328, 331, 331, 331, 331, 336, 336], "A": [82, 84, 84, 88, 88, 95, 97, 98, 98, 100, 104, 109, 110, 110, 110, 111, 113, 118, 120, 120, 121, 121, 122, 124, 125, 126, 126, 126, 128, 128, 131, 137, 137, 142, 142, 144, 145, 145, 147, 148, 149, 151, 154, 156, 160, 160, 161, 161, 162, 163, 165, 165, 165, 171, 171, 171, 171, 173, 173, 174, 178, 180, 180, 183, 185, 186, 188, 188, 188, 188, 189, 193, 296, 299, 299, 299, 299, 300, 300, 303, 313, 314, 316, 316, 316, 317, 317, 317, 327, 331, 331, 331, 331, 332, 332, 338]}, "dispersion_cm-1": {"(ζ, 0, 0)": {"ζ = 0": [0, 0, 0, 69, 71, 71, 87, 91, 91, 91, 94, 96, 96, 96, 100, 105, 110, 110, 116, 116, 116, 116, "…", 331, 333, 333, 334, 336, 336, 337], "ζ = 1/4*": [22, 25, 43, 62, 65, 72, 83, 88, 88, 92, 92, 94, 97, 100, 101, "…", 333, 334, 336, 336, 337], "ζ = 1/2": [43, 43, 49, 49, 76, 76, 82, 82, 88, 88, 92, 92, 95, 95, 101, 101, 108, 108, 109, 109, 116, 116, 122, 122, 125, 125, 127, 127, 130, 130, "…", 322, 322, 331, 331, 332, 332, 335, 335, 337, 337]}, "(ζ, ζ, 0)": {"ζ = 0": [0, 0, 0, 69, 71, 71, 87, 91, 91, 91, 94, 96, 96, 96, 100, 105, 110, 110, 116, 116, 116, 116, "…", 331, 333, 333, 334, 336, 336, 337], "ζ = 1/4*": [31, 32, 60, 62, 66, 67, 77, 78, 87, 93, 93, 94, 95, 103, 104, "…", 333, 334, 336, 336, 337], "ζ = 1/2": [52, 52, 61, 61, 66, 66, 66, 66, 91, 91, 92, 92, 105, 105, 106, 106, 108, 108, 113, 113, 117, 117, 121, 121, 123, 123, 127, 127, 133, 133, "…", 323, 323, 332, 332, 332, 332, 335, 335, 336, 336]}, "(0, 0, ζ)": {"ζ = 0": [0, 0, 0, 69, 71, 71, 87, 91, 91, 91, 94, 96, 96, 96, 100, 105, 110, 110, 116, 116, 116, 116, "…", 331, 333, 333, 334, 336, 336, 337], "ζ = 1/4*": [47, 47, 78, 79, 86, 86, 89, 90, 97, 99, 99, 99, 103, 103, 105, 112, 112, 113, 118, 119, 119, "…", 330, 330, 331, 331, 336, 336, 336], "ζ = 1/2": [80, 80, 90, 90, 91, 91, 92, 92, 103, 103, 107, 107, 108, 108, 113, 113, 116, 116, 118, 118, 123, 123, 126, 126, 127, 127, 129, 129, 130, 130, "…", 317, 317, 328, 328, 328, 328, 334, 334, 335, 335]}}, "density_of_states": {"bin_width_cm-1": 20, "percent_of_modes": [0, 0, 1, 3, 7, 11, 13, 15, 15, 9, 0, 0, 0, 0, 4, 12, 9]}, "mean_frequency_cm-1": 183, "mean_frequency_by_element_cm-1": {"Zr": 146, "Si": 296}, "debye_temperature_of_the_mean_frequency_K": 352, "widest_gap_cm-1": 101, "branch_groups": [{"branches": 72, "range_cm-1": [0, 195], "kinetic_energy_percent": {"Zr": 96}}, {"branches": 8, "range_cm-1": [296, 305], "kinetic_energy_percent": {"Si": 89, "Zr": 11}}, {"branches": 16, "range_cm-1": [313, 338], "kinetic_energy_percent": {"Si": 89, "Zr": 11}}], "zero_point_energy_meV_per_atom": 34.1, "vibrational_free_energy_meV_per_atom": {"50 K": 34, "100 K": 31, "200 K": 13, "298 K": -14, "600 K": -142, "1000 K": -370}, "vibrational_entropy_J_per_K_mol_atoms": {"50 K": 2.5, "100 K": 9.8, "200 K": 22.6, "298 K": 31.5, "600 K": 48.2, "1000 K": 60.8}, "isochoric_heat_capacity_J_per_K_mol_atoms": {"50 K": 6.3, "100 K": 14.9, "200 K": 21.3, "298 K": 23.1, "600 K": 24.5, "1000 K": 24.8}, "isochoric_specific_heat_at_298_K_J_per_g_K": 0.307, "mean_on_site_force_constant_N_per_m": {"Zr": 127, "Si": 151}, "rms_displacement_along_one_axis_at_298_K_Å": {"Zr": 0.075, "Si": 0.074}, "rms_displacement_along_one_axis_at_0_K_Å": {"Zr": 0.038, "Si": 0.048}, "rms_displacement_by_axis_at_298_K_Å": {"Zr": {"c": 0.078, "perpendicular to c": 0.074}, "Si": {"c": 0.073, "perpendicular to c": 0.074}}}, "ground_state": {"method": "r²SCAN", "program": "dft", "energy_above_hull_meV_per_atom": 24, "magnetic_order": "none"}, "notes_on_the_results": {"notes": ["The zone's boundary is listed only where a wave doubles the cell. The softest mode there has 92% of its kinetic energy on Zr, and moves the atoms mostly along c. Zr moves furthest."]}, "run_times": {"this_property": ["r²SCAN single point, 112 runs: from 21 s (32 atoms, 64 k-points) to 3.2 min (64 atoms, 32 k-points) on 16 vCPUs, summing to 3.1 h.", "phonopy, phonon spectrum and thermal properties from given force constants (32 atoms): 2 s on 4 vCPUs (AMD EPYC).", "phonopy, phonon density of states from given force constants (32 atoms): 2 s on 4 vCPUs (AMD EPYC).", "phonopy, phonon dispersion from given force constants (32 atoms): 2 s on 4 vCPUs (AMD EPYC).", "Together these used 50 vCPU-hours."]}}